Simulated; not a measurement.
{"formula": "VS2", "space_group": "P6_3mc", "property": "relaxed structure and formation energy", "method": {"name": "r²SCAN+rVV10", "program": "dft", "known_error": "On layered crystals in our tests, it missed measured formation enthalpies by 0.08 eV per atom and volumes by 1.9% on average. Its competing phases and elements may have used any of our builds. Put on one zero, their energies agreed within 0.13 meV per atom in nine of ten, but about one magnetic run in fifty ended in another state."}, "notes": ["The hull is built from a list of measured and predicted phases of these elements, in the same method. Most of those were relaxed by a learned potential and then loosely by DFT, which in a few left the potential's cell as it was.", "In our tests the cohesive energies of 22 transition metals missed by 0.4 eV per atom on average, and a compound carries its elements' errors in proportion.", "A label such as V1 counts that element's sites, in the structure's order.", "The formation energy is relative to bcc V and orthorhombic S₈.", "r²SCAN+rVV10 can choose the wrong magnetic order, or give one to a crystal that really has none."], "caution": "Some of these results are doubtful; see the notes after them.", "structure": {"cell": {"a": 3.176, "c": 24.196}, "sites": [["V", "2b", "1/3", "2/3", 0], ["V", "2b", "1/3", "2/3", 0.2492], ["S", "2a", 0, 0, 0.061], ["S", "2a", 0, 0, 0.4387], ["S", "2b", "1/3", "2/3", 0.6881], ["S", "2b", "1/3", "2/3", 0.8104]], "relaxed_in": "r²SCAN+rVV10", "before_relaxation": {"source": "a calculated one from the Open Quantum Materials Database", "space_group": "C222_1", "cell": {"a": 3.171, "b": 5.489, "c": 25.275}, "sites": [["V", "8c", 0.2405, 0.0005, 0.3797], ["S", "8c", 0.2404, 0.3346, 0.4382], ["S", "8c", 0.2406, 0.3334, 0.3208]]}}, "values": {"formation_energy_eV_per_atom": -1.05, "energy_above_hull_meV_per_atom": 13, "cohesive_energy_eV_per_atom": 4.75, "band_gap_eV": 0.07, "gap_is_direct": false, "least_direct_gap_eV": 0.77, "density_g_per_cm3": 3.62, "volume_Å3_per_atom": 17.61, "magnetic_order": "ferrimagnetic", "kind_of_order_is_decided_in_this_method": false, "net_moment_μB_per_formula_unit": 0.0, "dimensions_of_bonding": 2, "is_polar": true, "nearest_neighbours_Å": {"V–S": 2.35}, "neighbours": {"V1": "6 S (3 at 2.35 and 3 at 2.36 Å) and 6 V at 3.18 Å [VS₆ trigonal prism]", "V2": "6 S at 2.36 Å and 6 V at 3.18 Å [VS₆ trigonal prism]", "S1": "3 V at 2.35 Å", "S2": "3 V at 2.36 Å", "S3": "3 V at 2.36 Å", "S4": "3 V at 2.36 Å"}, "lowest_mixture_of_other_formulas": [{"formula": "V5S8", "space_group": "C2/m", "share_of_atoms": 0.722, "formation_energy_eV_per_atom": -1.218, "structure_is_from": "the Materials Project"}, {"formula": "VS4", "space_group": "C2/c", "share_of_atoms": 0.278, "formation_energy_eV_per_atom": -0.661, "structure_is_from": "the Materials Project"}], "energy_above_that_mixture_meV_per_atom": 13}, "notes_on_the_results": {"notes": ["DFT reaches this structure both by itself and after a learned potential has taken the relaxation's first steps. No distortion of lower symmetry was looked for, except any that an order of spins or orbitals brings, so the crystal may be unstable against one.", "The crystal's relaxation began in space group C222_1 with 12 atoms in the primitive cell, and didn't keep that symmetry, though it ended within 0.03 Å of some that it had lacked.", "Through its 6 S, each V shares edges with 6 V.", "The strongest bonds, judged by their lengths, form layers, and the shortest contact between those is S–S at 3.58 Å.", "Another structure of this formula, one from the Materials Project in space group P6_3/mmc, lies 1 meV per atom above the crystal, which counts as a tie, and has nearly the same volume.", "The magnetic order is undecided, since the lowest states are too close to rank with confidence. Its opposed V moments are equal, as in an antiferromagnet, and it counts as ferrimagnetic only because no symmetry relates their sites.", "The band gap is indirect, from Γ to a point near k = (0.4, 0, 0). Both edges of the gap belong to the spin of the negative moments. The least direct gap within one spin lies at a point near k = (0.33, 0.33, 0.08). Here k is in the reciprocal axes of the conventional cell.", "Calculated moments can open a gap as narrow as this crystal's in one that is really a metal, as r²SCAN's do in TaSe₂, though a real gap may also be wider."]}, "run_times": {"relaxation_and_ground_state": ["The learned potential PET-OMat, first guess at the structure, which DFT may not use (12 atoms): 12 s on 4 vCPUs (AMD EPYC).", "r²SCAN+rVV10 single point, 2 runs (12 atoms, spin-polarised): 17 s (49 k-points) and 24 s (64 k-points) on 4 vCPUs (AMD EPYC).", "r²SCAN+rVV10 single point, 18 runs (light settings): from 5 s (12 atoms, 288 k-points) to 32 s (48 atoms, 72 k-points, spin-polarised) on 16 vCPUs (AMD EPYC), summing to 5.7 min.", "r²SCAN+rVV10 relaxation, 15 runs (12 atoms): from 18 s (200 k-points, spin-polarised, 6 steps) to 69 s (200 k-points, spin-polarised, 7 steps) on 16 vCPUs (AMD EPYC), summing to 9.8 min.", "r²SCAN+rVV10 single point with band energies, 3 runs (12 atoms, 512 k-points, spin-polarised): from 46 s (bands at 30 k-points) to 90 s (bands at 612 k-points) on 16 vCPUs (AMD EPYC), summing to 3.2 min.", "Together these used 5.0 vCPU-hours."]}}